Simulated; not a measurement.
{"formula": "BeO", "space_group": "P6_3mc", "property": "vacancy", "of": {"defect": "Be vacancy", "charge": 0}, "method": {"name": "r²SCAN supercell, relaxed in a fixed cell", "program": "dft", "known_error": "In 25 pure metals the vacancy's energy was 0.3 eV from the measured one on average and up to 1.1 eV off, and five vacancies other than O's in compounds with a gap were 0.2 to 1.1 eV too low; no alloy or metallic compound was checked, and of magnetic compounds only two oxides, whose O vacancies were 0.3 and 0.9 eV too high."}, "notes": ["It is in a supercell of 128 atoms that repeats every 10.3 Å.", "In the compound the chemical potential of Be is at most its element's, and wherever it is lower, the vacancy costs less by as much.", "Only the neutral defect was calculated, though in a crystal with a gap a charged one may cost less.", "The remaining notes are on the crystal's structure and ground state.", "The gap in r²SCAN is typically 20 to 30% too narrow, by our tests."], "caution": "Some of these results are doubtful; see the notes after them.", "structure": {"cell": {"a": 2.691, "c": 4.37}, "sites": [["Be", "2b", "1/3", "2/3", 0], ["O", "2b", "1/3", "2/3", 0.3777]], "relaxed_in": "r²SCAN", "starting_structure": "a measured one from the Crystallography Open Database"}, "values": {"formation_energy_with_its_atom_put_in_its_element_eV": 9.51, "the_same_with_no_atom_moved_eV": 10.1, "element_as": "hcp Be (space group P6_3/mmc)", "change_of_net_moment_muB": 2.0}, "ground_state": {"method": "r²SCAN", "program": "dft", "energy_above_hull_meV_per_atom": 0, "magnetic_order": "none"}, "notes_on_the_results": {"notes": ["Relaxing moves the nearest atoms: 4 O by 0.16 Å outwards.", "The crystal's gap in r²SCAN is 8.55 eV, and the vacancy leaves 1.0 electrons in it, about 0.7 eV above the valence band, and 2.0 empty states in it, about 0.8 eV above the valence band.", "Many real oxides, nitrides and halides trap a hole on one or two anions beside a cation's vacancy, and a functional without exact exchange tends to spread it. So such a vacancy's empty levels may lie much deeper in the gap, and nothing here shows that it is a shallow acceptor.", "A learned potential (PET-OMat) gave DFT its first guess, and found no other low minimum by pushing the atoms around this vacancy. Two further starting structures for DFT had a new bond between two of the vacancy's anions. Those gave no clearly lower form. Also relaxed: the same site from a starting structure with bonded anions, 1.41 eV higher (its largest move is O's 0.62 Å, its shortest new contact is O–O at 1.52 Å and its highest filled level lies about 1.1 eV above the valence band); the same site from a starting structure with bonded anions, 1.69 eV higher (its largest move is O's 0.73 Å, its shortest new contact is O–O at 1.56 Å and its highest filled level lies about 1.1 eV above the valence band)."]}, "run_times": {"this_property": ["The learned potential PET-OMat, relaxations of a supercell with a vacancy (127 atoms, 1 defect position): 72 s on 16 vCPUs (AMD EPYC).", "r²SCAN relaxation in a fixed cell, 5 runs (9 k-points): from 26 s (128 atoms, 4 steps) to 64 s (127 atoms, spin-polarised, 5 steps) on 16 vCPUs (AMD EPYC), summing to 3.4 min.", "r²SCAN single point, 10 runs (127 atoms, spin-polarised): from 33 s (9 k-points) to 1.9 min (24 k-points) on 16 vCPUs (AMD EPYC), summing to 9.3 min.", "r²SCAN single point, 2 runs (4 atoms): 6 s (288 k-points) and 6 s (768 k-points) on 4 vCPUs (Intel Xeon).", "Together these used 3.7 vCPU-hours.", "Its runs, timed or not, include those on the perfect crystal, but not any shared ones behind its element's energy."]}}